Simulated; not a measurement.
{"formula": "BaPt4Ge", "space_group": "C2/m", "property": "optical response and colour of a metal", "method": {"name": "r²SCAN", "program": "dft", "known_error": "In our tests on 21 metals, its reflectance near 633 nm missed the measured one by 4 percentage points in the median, but by 19 to 28 in copper, TiN and AuAl₂, and in an earlier test by 38 in VN."}, "notes": ["The spectrum is that of independent particles, without local fields or spin–orbit coupling. The free electrons' damping isn't calculated, but taken as 0.1 eV. The transitions between bands are smeared by 0.1 eV, and their lifetimes, which would smooth peaks and dips, are left out.", "A reflectance is a flat surface's at normal incidence, and the colour is that of its mirror reflection in daylight. They and ε are means over polarisations. The film is free-standing and has that mean ε, and the sunlight is AM1.5G. The sphere is far smaller than the wavelength, and a value for a range is a mean over photon energy.", "The lowest plasmon is taken as the first energy at which ε₁ rises through zero with an ε₂ under 2, or under 5 if that zero is sharp. The strongest peak of energy loss can lie far higher. Over 8 eV ε₁ often grazes zero, so the plasmon can be many eV wide, and another zero could have counted. Its energy hasn't been tested against measurement."], "structure": {"cell": {"a": 10.226, "b": 7.149, "c": 7.037, "beta": 110.16}, "sites": [["Ba", "4i", 0.1628, 0, 0.7682], ["Pt", "4g", 0, 0.2518, 0], ["Pt", "4i", 0.2018, 0, 0.2601], ["Pt", "8j", 0.1158, 0.3048, 0.4119], ["Ge", "4i", 0.4242, 0, 0.204]], "relaxed_in": "r²SCAN", "starting_structure": "a calculated one from the Alexandria database"}, "values": {"unscreened_plasma_energy_of_free_electrons_eV": 2.29, "least_unscreened_plasma_energy_over_polarisations_eV": 1.38, "polarisation_of_plasmon_and_onset": "in the direction in which the crystal conducts best", "lowest_plasmon_eV": 12.2, "interband_onset_eV": null, "reflectance_percent": {"450 nm": 51, "550 nm": 55, "633 nm": 54, "650 nm": 55}, "permittivity_at_633_nm": {"ε1": -0.55, "ε2": 20}, "interband_ε2": {"0.5 eV": 62, "0.75 eV": 46, "1 eV": 43, "1.25 eV": 36, "1.5 eV": 27, "2 eV": 20, "3 eV": 13, "5 eV": 6.1}, "plasmonic_quality_−ε1/ε2_at_633_nm": 0.03, "colour_CIELAB": {"L*": 79, "a*": -1, "b*": 3, "C*": 3}, "sunlight_absorbed_by_an_opaque_piece_percent": 42, "daylight_through_a_10_nm_film_percent": 24, "width_of_hyperbolic_range_eV": 0.0, "absorption_of_a_small_sphere_in_water_um2_per_um3": {"400 to 700 nm": 16, "700 to 1350 nm": 4.6}, "mean_interband_ε2_from_800_to_2500_nm": 41}, "ground_state": {"method": "r²SCAN", "program": "dft", "energy_above_hull_meV_per_atom": 101, "magnetic_order": "none"}, "notes_on_the_results": {"notes": ["The free electrons' plasma energy is 2.29 eV (2.7 at 8° from a, 2.5 along b and 1.4 nearly perpendicular to the ab plane). The plasmon is given for light polarised in the direction in which the crystal conducts best. That polarisation's ε₁ first rises through zero at 0.69 eV, but with an ε₂ of 54 that is too damped to count as a plasmon. The lowest zero that is sharp, or has little loss, is the plasmon at 12.20 eV.", "For light polarised in the direction in which the crystal conducts best, the ε₂ of the transitions between bands is already over 1 at 0.3 eV, the lowest energy that is looked at, so no onset is given. A clear window, in which it stays under 1 just above the plasmon, is looked for only where the plasmon lies under 5 eV.", "At 633 nm, by axis, ε is −4.5 + 20i along b, −3.3 + 20i at 34° from a and 6.1 + 19i at 14° from c. Depending on the polarisation, the reflectance runs from 49 to 59%, a contrast of 10 points.", "The absorption of a small sphere of it in water has no strong, clear peak between 0.5 and 5 eV, but rises to 71 μm² per μm³ by 5 eV. The sphere's plasmon needs ε₁ near −3.5 and a small ε₂.", "From 0.86 eV to 3.29 eV, ε₁ is negative for one polarisation and positive for another, and that is the widest of several such stretches. But to count as hyperbolic it has to be larger in size than ε₂ in both, and no such range is 0.05 eV wide. Within that stretch it comes nearest at 1.44 eV, where ε is −11 + 28i nearly perpendicular to the bc plane and 8.8 + 29i at 6° from c."]}, "run_times": {"this_property": ["r²SCAN single point with independent-particle optics (12 atoms, 294 k-points, 218 bands, k·p interpolation between the k-points): 73 s on 16 vCPUs (AMD EPYC)."]}}